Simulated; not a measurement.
{"formula": "TiTaZn2", "space_group": "P4mm", "property": "a calculation that gave no result", "of": {"calculation": "magnetocrystalline anisotropy", "settings": {"functional": "r2SCAN", "self-consistent": false}}, "method": {"name": "magnetocrystalline anisotropy, for the crystal as relaxed in r²SCAN", "program": "dft"}, "notes": ["The remaining notes are on the crystal's structure and ground state.", "r²SCAN can give a metal moments that are too large, or that the real one lacks, and can choose the wrong order."], "caution": "The crystal's structure or ground state is in some doubt; see the notes after the results.", "structure": {"cell": {"a": 2.806, "c": 7.976}, "sites": [["Ti", "1a", 0, 0, 0], ["Ta", "1b", 0.5, 0.5, 0.2837], ["Zn", "1a", 0, 0, 0.5363], ["Zn", "1b", 0.5, 0.5, 0.7529]], "relaxed_in": "r²SCAN", "starting_structure": "a calculated one from the Alexandria database"}, "ground_state": {"method": "r²SCAN", "program": "dft", "energy_above_hull_meV_per_atom": 114, "magnetic_order": "ferromagnetic", "kind_of_order_is_decided_in_this_method": false}, "notes_on_the_results": {"notes": ["The anisotropy is not settled, since the spins' response to spin–orbit coupling could not be solved.", "The remaining notes are on the crystal's structure and ground state.", "The magnetic order is undecided, since the lowest states are too close to rank with confidence."]}, "run_times": {"this_calculation": ["r²SCAN single point with force-theorem magnetic anisotropy, stopped by an error (4 atoms, 845 k-points, spin-polarised): 19 s on 16 vCPUs (Intel Xeon)."]}}